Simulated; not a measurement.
{"formula": "Bi7O5F11", "space_group": "C2", "property": "the band gap as a Kohn–Sham gap plus an explicit derivative discontinuity", "method": {"name": "the GLLB-SC potential, starting from the crystal as relaxed in r²SCAN", "program": "GPAW 26.7.0", "run_in": "GLLB-SC", "in_general": "Kuisma and colleagues' potential (2010) models exact exchange, and jumps when an electron is added. It runs self-consistently on the ground state's structure, in any antiferromagnetic order, without spin–orbit coupling. Against measured gaps (Tran and Blaha's list, 2017), at measured cells, ours err by 0.35 eV without bias for 29 common s–p semiconductors. They average 0.8 eV too high for 19 wide-gap insulators, and 0.9 too low for four copper(I) compounds. GPAW gives the levels and the discontinuity, and our own scripts find the band edges. Any check in JDFTx uses pseudopotentials from an atomic solver of our own, since it can't read GPAW's files."}, "values": {"band_gap_in_GLLB-SC_in_eV": 6.62, "excess_of_the_least_direct_gap_over_the_band_gap_in_GLLB-SC_in_eV": 0}, "structure": {"cell": {"a": 13.547, "b": 5.536, "c": 9.178, "beta": 95.73}, "sites": [["Bi", "2a", 0, 0, 0], ["Bi", "4c", 0.0693, 0.6078, 0.7119], ["Bi", "4c", 0.1251, 0.0232, 0.4206], ["Bi", "4c", 0.193, 0.5953, 0.1392], ["O", "2b", 0, 0.8096, 0.5], ["O", "4c", 0.0573, 0.8233, 0.2257], ["O", "4c", 0.107, 0.7295, 0.9499], ["F", "2b", 0, 0.3037, 0.5], ["F", "4c", 0.0578, 0.3321, 0.2169], ["F", "4c", 0.1418, 0.972, 0.6918], ["F", "4c", 0.179, 0.2434, 0.981], ["F", "4c", 0.1894, 0.6587, 0.4643], ["F", "4c", 0.2439, 0.9671, 0.2419]], "relaxed_in": "r²SCAN", "starting_structure": "a measured one from the Crystallography Open Database"}, "notes_on_the_results": {"notes": ["Band gap in GLLB-SC, by GPAW, on the structure that r²SCAN gave: 6.62 eV, direct, at the zone-boundary point k = (1, 0, 0). Here k is in the reciprocal axes of the conventional cell.", "The Kohn–Sham levels lie 4.90 eV apart, and the derivative discontinuity raises the empty ones by 1.73 eV.", "Band gap in r²SCAN itself, by our DFT code in the ground state: 4.53 eV, indirect, from a point near k = (0, 0.35, 0.5) to the zone-boundary point k = (1, 0, 0)."]}, "run_times": {"this_calculation": ["GPAW, GLLB-SC ground state and band-edge search (23 atoms, 30 k-points): 15 min on 16 vCPUs (AMD EPYC)."]}}